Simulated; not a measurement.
{"formula": "NH4HF2", "space_group": "Pmna", "property": "band gap under pressure", "method": {"name": "r²SCAN+rVV10, from cells of slightly less and more volume with the shape and atoms relaxed, at 0 K", "program": "dft", "known_error": "In our tests of r²SCAN on nine mostly stiff crystals without moments, the gap's dE/d ln V was on average 1.0 eV from the measured one and its dE/dP 7 meV per GPa, though a soft crystal's error per GPa can be many times that."}, "notes": ["Its molecules, chains or layers are only weakly bound to one another, so the modulus, and any slope per GPa, is rough.", "The remaining notes are on the crystal's structure and ground state.", "In a crystal of molecules, the gap in r²SCAN+rVV10 was typically 35 to 45% narrower than by G₀W₀ in our tests."], "structure": {"cell": {"a": 8.258, "b": 3.514, "c": 8.11}, "sites": [["N", "4g", 0.25, 0.4699, 0.25], ["H", "2a", 0, 0, 0], ["H", "2b", 0.5, 0, 0], ["H", "8i", 0.1578, 0.3608, 0.7059], ["H", "8i", 0.2067, 0.3005, 0.1562], ["F", "4e", 0.1376, 0, 0], ["F", "4h", 0, 0.0659, 0.6373]], "relaxed_in": "r²SCAN+rVV10", "starting_structure": "a measured one from the Crystallography Open Database"}, "values": {"gap_slope_with_pressure_meV_per_GPa": 84.0, "gap_slope_with_log_volume_eV": -2.39, "least_direct_gap_slope_with_log_volume_eV": -2.91, "hydrostatic_bulk_modulus_GPa": 28.5}, "ground_state": {"method": "r²SCAN+rVV10", "program": "dft", "energy_above_hull_meV_per_atom": 0, "band_gap_eV": 7.71, "magnetic_order": "none"}, "notes_on_the_results": {"notes": ["With 2% less and more volume (steps of 0.02 in ln V), and the shape and atoms relaxed, the pressure changes by +0.60 and −0.54 GPa, which is a bulk modulus of 28.5 GPa. Each 1% of volume changes a by 0.29%, b by 0.56% and c by 0.16%.", "The r²SCAN+rVV10 gap changes by +47 meV when squeezed and by −49 meV when stretched, so dE/d ln V is −2.39 eV and dE/dP is 84.0 meV per GPa.", "The least direct gap changes by +57 meV when squeezed and by −60 meV when stretched, so its dE/d ln V is −2.91 eV and its dE/dP is 102.2 meV per GPa.", "The remaining notes are on the crystal's structure and ground state.", "Its volume ends 7% smaller than in the measured structure from which it began. The calculation leaves out thermal and zero-point expansion."]}, "run_times": {"this_property": ["r²SCAN+rVV10 relaxation in a fixed cell, 6 runs (32 atoms, 192 k-points): from 7 s (1 step) to 16 s (5 steps) on 16 vCPUs (AMD EPYC), summing to 74 s.", "r²SCAN+rVV10 single point with band energies, 3 runs (32 atoms, 40 k-points): from 4 s (bands at 51 k-points) to 8 s (bands at 50 k-points) on 16 vCPUs, summing to 17 s.", "Together these used 24 vCPU-minutes."]}}